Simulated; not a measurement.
{"series": "Cu adatoms on Al(111), under strain", "what_changes": "the biaxial strain", "about": "These values are gathered from the members' own records, and the series may have further members that aren't given here. A pair of members is compared in the methods that have both. The methods disagree on it if two put it in opposite orders, each by more than any stated margin, and it's otherwise too close to tell if one is within that margin. Signs are counted likewise. A percentage is null where the mean size is within the margin. Agreement between methods doesn't show that they're right.", "quantities": [{"quantity": "barrier for hopping, in the easiest direction, in eV", "methods_and_checks": [{"for": ["3% of biaxial compression", "1.5% of biaxial compression", "1.5% of biaxial tension", "3% of biaxial tension"], "about": "Plane-wave PAW in the DFT code. Sites and paths were searched on a learned potential that was corrected to each member's first method, and were converged in every semilocal one, while any hybrid's values are single points. A barrier for hopping is the highest saddle on the lowest route that was found from the adatom's lowest site to a copy of it, less that site's energy. On flat faces, mostly of metals, r²SCAN+rVV10's barriers have a median error of 26% against 87 measurements, which misses our mark of 20%. No strained, capped, alloyed or partly covered metal was among them."}, {"for": ["no strain"], "about": "Plane-wave PAW in the DFT code. Sites and paths were searched on a learned potential that was corrected to each member's first method, and were converged in every semilocal one, while any hybrid's values are single points. A barrier for hopping is the highest saddle on the lowest route that was found from the adatom's lowest site to a copy of it, less that site's energy. On flat faces, mostly of metals, r²SCAN+rVV10's barriers have a median error of 26% against 87 measurements, which misses our mark of 20%."}], "members": [{"member": "3% of biaxial compression", "r²SCAN+rVV10": 0.044, "PBEsol": 0.024, "RPBE": 0.043}, {"member": "1.5% of biaxial compression", "r²SCAN+rVV10": 0.044, "PBEsol": 0.025, "RPBE": 0.042}, {"member": "no strain", "r²SCAN+rVV10": 0.037, "PBEsol": 0.025, "RPBE": 0.043}, {"member": "1.5% of biaxial tension", "r²SCAN+rVV10": 0.031, "PBEsol": 0.034, "RPBE": 0.033}, {"member": "3% of biaxial tension", "r²SCAN+rVV10": 0.05, "PBEsol": 0.065, "RPBE": 0.034}], "agreement": {"margin": 0.02, "all methods": {"on_each_member's_sign": {"agree": 5, "disagree": 0}, "on_each_pair's_order": {"agree": 0, "disagree": 0, "too_close_to_tell": 10}}, "PBEsol against r²SCAN+rVV10": {"on_each_member's_sign": {"agree": 5, "disagree": 0}, "on_each_pair's_order": {"agree": 0, "disagree": 0, "too_close_to_tell": 10}, "mean_difference": -0.0066, "mean_absolute_difference_as_percent_of_the_mean_size": 33.5, "mean_absolute_difference_in_changes_between_members_as_percent_of_their_mean_size": null}, "RPBE against r²SCAN+rVV10": {"on_each_member's_sign": {"agree": 5, "disagree": 0}, "on_each_pair's_order": {"agree": 0, "disagree": 0, "too_close_to_tell": 10}, "mean_difference": -0.0022, "mean_absolute_difference_as_percent_of_the_mean_size": 13.1, "mean_absolute_difference_in_changes_between_members_as_percent_of_their_mean_size": null}}}, {"quantity": "barrier for exchange with a surface atom, in eV", "methods_and_checks": [{"for": ["3% of biaxial compression", "1.5% of biaxial compression", "1.5% of biaxial tension", "3% of biaxial tension"], "about": "Plane-wave PAW in the DFT code. Sites and paths were searched on a learned potential that was corrected to each member's first method, and were converged in every semilocal one, while any hybrid's values are single points. In an exchange the adatom takes a surface atom's place, and that atom becomes the adatom. On flat faces, mostly of metals, r²SCAN+rVV10's barriers have a median error of 26% against 87 measurements, which misses our mark of 20%. No strained, capped, alloyed or partly covered metal was among them."}, {"for": ["no strain"], "about": "Plane-wave PAW in the DFT code. Sites and paths were searched on a learned potential that was corrected to each member's first method, and were converged in every semilocal one, while any hybrid's values are single points. In an exchange the adatom takes a surface atom's place, and that atom becomes the adatom. On flat faces, mostly of metals, r²SCAN+rVV10's barriers have a median error of 26% against 87 measurements, which misses our mark of 20%."}], "members": [{"member": "3% of biaxial compression", "r²SCAN+rVV10": 0.544, "PBEsol": 0.512, "RPBE": 0.522}, {"member": "1.5% of biaxial compression", "r²SCAN+rVV10": 0.65, "PBEsol": 0.561, "RPBE": 0.553}, {"member": "no strain", "r²SCAN+rVV10": 0.555, "PBEsol": 0.469, "RPBE": 0.468}, {"member": "1.5% of biaxial tension", "r²SCAN+rVV10": 0.473, "PBEsol": 0.397, "RPBE": 0.374}, {"member": "3% of biaxial tension", "r²SCAN+rVV10": 0.231, "PBEsol": 0.149, "RPBE": 0.189}], "agreement": {"margin": 0.02, "all methods": {"on_each_member's_sign": {"agree": 5, "disagree": 0}, "on_each_pair's_order": {"agree": 9, "disagree": 0, "too_close_to_tell": 1}}, "PBEsol against r²SCAN+rVV10": {"on_each_member's_sign": {"agree": 5, "disagree": 0}, "on_each_pair's_order": {"agree": 9, "disagree": 0, "too_close_to_tell": 1}, "mean_difference": -0.073, "mean_absolute_difference_as_percent_of_the_mean_size": 14.9, "mean_absolute_difference_in_changes_between_members_as_percent_of_their_mean_size": 13.5}, "RPBE against r²SCAN+rVV10": {"on_each_member's_sign": {"agree": 5, "disagree": 0}, "on_each_pair's_order": {"agree": 9, "disagree": 0, "too_close_to_tell": 1}, "mean_difference": -0.0694, "mean_absolute_difference_as_percent_of_the_mean_size": 14.1, "mean_absolute_difference_in_changes_between_members_as_percent_of_their_mean_size": 22.7}}}, {"quantity": "adsorption energy, in eV", "methods_and_checks": ["Plane-wave PAW in the DFT code. Sites and paths were searched on a learned potential that was corrected to each member's first method, and were converged in every semilocal one, while any hybrid's values are single points. An adsorption energy is from the clean slab and the free atom, and is negative where the atom binds. Against 26 measured adsorption energies of metal atoms, nearly all on metals, r²SCAN+rVV10's median error is 26% (0.53 eV; always guessing the measured median gives 15%), and it binds too strongly in 21. That misses our mark of 10%."], "members": [{"member": "3% of biaxial compression", "r²SCAN+rVV10": -2.888, "PBEsol": -2.992, "RPBE": -2.309}, {"member": "1.5% of biaxial compression", "r²SCAN+rVV10": -3.052, "PBEsol": -3.131, "RPBE": -2.43}, {"member": "no strain", "r²SCAN+rVV10": -3.078, "PBEsol": -3.156, "RPBE": -2.446}, {"member": "1.5% of biaxial tension", "r²SCAN+rVV10": -3.141, "PBEsol": -3.227, "RPBE": -2.513}, {"member": "3% of biaxial tension", "r²SCAN+rVV10": -3.222, "PBEsol": -3.298, "RPBE": -2.527}], "agreement": {"margin": 0.02, "all methods": {"on_each_member's_sign": {"agree": 5, "disagree": 0}, "on_each_pair's_order": {"agree": 8, "disagree": 0, "too_close_to_tell": 2}}, "PBEsol against r²SCAN+rVV10": {"on_each_member's_sign": {"agree": 5, "disagree": 0}, "on_each_pair's_order": {"agree": 10, "disagree": 0}, "mean_difference": -0.0846, "mean_absolute_difference_as_percent_of_the_mean_size": 2.8, "mean_absolute_difference_in_changes_between_members_as_percent_of_their_mean_size": 8.5}, "RPBE against r²SCAN+rVV10": {"on_each_member's_sign": {"agree": 5, "disagree": 0}, "on_each_pair's_order": {"agree": 8, "disagree": 0, "too_close_to_tell": 2}, "mean_difference": 0.631, "mean_absolute_difference_as_percent_of_the_mean_size": 20.5, "mean_absolute_difference_in_changes_between_members_as_percent_of_their_mean_size": 32.0}}}]}